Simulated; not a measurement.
{"formula": "YPt2Si2", "space_group": "P4/nmm", "property": "surface energy and work function", "of": {"face": "(1 0 0)", "termination": "YPt2Si2, with YPt2Si2 at 2.09 Å beneath it as cut"}, "method": {"name": "r²SCAN on a slab", "program": "dft", "known_error": "In our r²SCAN tests, work functions were 0.2 eV too low on average and up to 0.7 (37 faces of 16 crystals), and five elements' mean surface energies within 21% of measurement; compounds' are untested."}, "notes": ["The surface stress is rough: in our test on one face of a metal, it went from 0.8 to 1.9 N/m with the mesh and the thickness.", "The cut breaks 14.6 Y–Pt (3.19 to 3.25 Å), 14.6 Y–Si (3.17 to 3.21 Å), 9.7 Pt–Si (2.42 to 2.47 Å) and 4.9 Pt–Pt (2.95 Å) bonds per nm², for the two new faces together.", "The slab is bare and stoichiometric. A learned potential (PET-OMat) chose its cut and starting positions, from which r²SCAN relaxed it. A reconstruction may have been missed, and no other thickness was tried.", "The values leave out spin–orbit coupling."], "structure": {"origin_choice": 2, "cell": {"a": 4.171, "c": 9.859}, "sites": [["Y", "2c", 0.25, 0.25, 0.2529], ["Pt", "2a", 0.75, 0.25, 0], ["Pt", "2c", 0.25, 0.25, 0.6243], ["Si", "2b", 0.75, 0.25, 0.5], ["Si", "2c", 0.25, 0.25, 0.8663]], "relaxed_in": "r²SCAN", "starting_structure": "a calculated one from the Materials Project", "slab": {"atoms": 30, "thickness_A": 12.5, "surface_cell": {"a": 4.17, "b": 9.86, "gamma": 90.0}}}, "values": {"surface_energy_J_per_m2": 1.4, "work_function_eV": 4.32, "tensile_surface_stress_averaged_over_directions_N_per_m": 2.8, "outer_atoms_move_out_from_slab_middle_A": {"Y": -0.15, "Pt": {"least": -0.29, "greatest": 0.05}, "Si": {"least": 0.0, "greatest": 0.19}}}, "ground_state": {"method": "r²SCAN", "program": "dft", "energy_above_hull_meV_per_atom": 0, "magnetic_order": "none"}, "run_times": {"this_property": ["The learned potential PET-OMat, first guess at the structure, which DFT may not use (10 atoms): 10 s on 4 vCPUs (Intel Xeon).", "The learned potential PET-OMat, screening and relaxations of candidate slabs, 3 runs (at most 112 atoms): from 30 s (1 face) to 2.8 min (13 faces) on 16 vCPUs, summing to 3.9 min.", "r²SCAN relaxation in a fixed cell, 4 runs (cell with vacuum): from 19 s (20 atoms, 81 k-points, 5 steps) to 68 s (50 atoms, 28 k-points, 7 steps) on 16 vCPUs (AMD EPYC), summing to 2.4 min.", "r²SCAN single point, 7 runs: from 10 s (10 atoms, 1,183 k-points) to 55 s (50 atoms, 50 k-points, cell with vacuum) on 16 vCPUs (AMD EPYC), summing to 2.9 min.", "Together these used 2.5 vCPU-hours.", "These runs were for 4 cuts of its faces together."]}}